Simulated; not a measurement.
{"formula": "MnZrSe4", "space_group": "C2/m", "property": "magnetic ground state among collinear orders", "method": {"name": "r²SCAN+rVV10", "program": "dft", "known_error": "On metals of V to Ni other than oxides and halides in our tests, it told rightly whether a magnet has a net moment or is an antiferromagnet in 82 of 96, made strong magnets' net moments 14% too large on average, and gave moments to 13 of 22 that have no magnetic order. Its competing phases and elements may have used any of our builds. Put on one zero, their energies agreed within 0.13 meV per atom in nine of ten, but about one magnetic run in fifty ended in another state."}, "notes": ["The moments are spins alone, and a site's is that within a sphere whose radius is about 0.4 of its atom's shortest bond.", "A label such as Se1 counts that element's sites, in the structure's order.", "The polarisation is averaged over about 0.1 eV.", "Moments that are too large can reverse the polarisation's sign, as they do in iron.", "In our tests, without rVV10, r²SCAN made most magnetic metals' net moments too large, a few by over half. A weak moment can be several times too large, and even a large one may not be real.", "Without a U, r²SCAN+rVV10 can turn an insulating sulfide or selenide with moments into a metal, as r²SCAN did GaV₄S₈ in our tests, though most such metals had no gap in HSE06 either."], "caution": "Some of these results are doubtful; see the notes after them.", "structure": {"cell": {"a": 13.603, "b": 3.686, "c": 6.288, "beta": 116.79}, "sites": [["Mn", "2a", 0, 0, 0], ["Zr", "2d", 0, 0.5, 0.5], ["Se", "4i", 0.1274, 0, 0.4416], ["Se", "4i", 0.3776, 0, 0.0262]], "relaxed_in": "r²SCAN+rVV10", "starting_structure": "a calculated one from the Alexandria database"}, "values": {"magnetic_order": "ferromagnetic", "kind_of_order_is_decided_in_this_method": true, "net_moment_μB_per_formula_unit": 3.03, "magnetisation_T": 0.25, "site_moments_μB": {"Mn": 3.36, "Se1": -0.06, "Se2": -0.13}, "spin_polarisation_at_fermi_level_percent": 67, "list_of_orders": [{"order": "parallel spins", "energy_meV_per_magnetic_atom": 0}, {"order": "spins opposed in none of the Mn–Mn pairs at 3.68 Å, all at 6.29 Å and none at 7.05 Å", "energy_meV_per_magnetic_atom": 7.7}, {"order": "spins opposed in none of the Mn–Mn pairs at 3.68 Å, none at 6.29 Å and half at 7.05 Å", "energy_meV_per_magnetic_atom": 10.5}, {"order": "spins opposed in none of the Mn–Mn pairs at 3.68 Å, all at 6.29 Å and all at 7.05 Å", "energy_meV_per_magnetic_atom": 13.3}, {"order": "spins opposed in all of the Mn–Mn pairs at 3.68 Å, none at 6.29 Å and half at 7.05 Å", "energy_meV_per_magnetic_atom": 44}]}, "ground_state": {"method": "r²SCAN+rVV10", "program": "dft", "energy_above_hull_meV_per_atom": 81}, "notes_on_the_results": {"notes": ["By their coarse meshes of k-points, the list's energies can be several meV off.", "This is the lowest state found from 12 collinear starts. The list's distances and energies, per Mn, are from rougher runs with fewer k-points, on the structure relaxed from parallel spins. With the two compared states relaxed and with the full k-points, the best other state lies 6.6 meV per Mn higher. The list leaves out further states, from +19.3 up.", "It isn't a half-metal: the minority spin has a gap of 0.42 eV, but the Fermi level lies 0.17 eV below it."]}}